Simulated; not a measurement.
{"formula": "Ag2TeSeS2", "space_group": "Cc", "property": "surface energy and band edges", "of": {"face": "(1 1 0)", "terminations": ["S, with Ag at 0.32 Å beneath it as cut", "Ag, with Se at 0.49 Å beneath it as cut"]}, "method": {"name": "r²SCAN+rVV10 on a slab", "program": "dft"}, "notes": ["The cut breaks 5.9 Ag–S (2.57 to 2.67 Å) and 3.9 Ag–Se (2.61 to 2.78 Å) bonds per nm², for the two new faces together.", "The slab's two sides differ, so its energy and stress are their means, and any pair of numbers is in the order of the terminations.", "The slab is bare and stoichiometric. A learned potential (PET-OMat) chose its cut.", "The values leave out spin–orbit coupling.", "The remaining notes are on the crystal's structure and ground state.", "r²SCAN+rVV10 puts Cu's and Ag's filled d levels too high, so such a compound's gap is typically 0.6 to 1.1 eV too narrow, and can close."], "caution": "Some of these results are doubtful; see the notes after them.", "values": {"mean_surface_energy_J_per_m2": null, "ionisation_energy_eV": null, "electron_affinity_eV": null}, "structure": {"cell": {"a": 6.914, "b": 11.698, "c": 7.615, "beta": 113.77}, "sites": [["Ag", "4a", 0, 0.0663, 0], ["Ag", "4a", 0.0066, 0.2803, 0.4953], ["Te", "4a", 0.0223, 0.4003, 0.9991], ["Se", "4a", 0.2694, 0.116, 0.6681], ["S", "4a", 0.2272, 0.2358, 0.1386], ["S", "4a", 0.2601, 0.4576, 0.698]], "relaxed_in": "r²SCAN+rVV10", "starting_structure": "a calculated one from the Open Quantum Materials Database", "slab": {"atoms": 48, "thickness_A": 22.3, "surface_cell": {"a": 6.79, "b": 7.61, "gamma": 101.8}}}, "ground_state": {"method": "r²SCAN+rVV10", "program": "dft", "energy_above_hull_meV_per_atom": 4, "magnetic_order": "none"}, "notes_on_the_results": {"notes": ["As cut, the slab has an electric field inside, from a polar cut or from charge that passes between its sides, and it wasn't relaxed. Another termination of this face needn't have one. Such a field tilts a slab's levels, and makes its energy depend on its thickness. So its figures are unreliable, and none is given as a value."], "on_the_method": {"known_error": "None applies, since it gives no value."}}, "run_times": {"this_property": ["The learned potential PET-OMat, first guess at the structure, which DFT may not use (12 atoms): 11 s on 4 vCPUs (Intel Xeon).", "The learned potential PET-OMat, screening and relaxations of candidate slabs, 5 runs (at most 128 atoms): from 63 s (1 face) to 6.3 min (15 faces) on 16 vCPUs (AMD EPYC), summing to 13 min.", "r²SCAN+rVV10 single point, 27 runs: from 13 s (36 atoms, 9 k-points, cell with vacuum) to 7.7 min (120 atoms, 24 k-points, cell with vacuum) on 16 vCPUs (AMD EPYC), summing to 39 min.", "r²SCAN+rVV10 single point, 9 runs: from 16 s (12 atoms, 36 k-points) to 41 s (24 atoms, 9 k-points, cell with vacuum) on 4 vCPUs, summing to 4.3 min.", "r²SCAN+rVV10 relaxation in a fixed cell, 6 runs (cell with vacuum): from 30 s (36 atoms, 9 k-points, 7 steps) to 3.0 min (72 atoms, 6 k-points, 7 steps) on 16 vCPUs (AMD EPYC), summing to 6.1 min.", "r²SCAN+rVV10 single point with band energies, 3 runs (cell with vacuum): from 39 s (36 atoms, 9 k-points, bands at 20 k-points) to 2.8 min (72 atoms, 6 k-points, bands at 17 k-points) on 16 vCPUs (AMD EPYC), summing to 4.4 min.", "r²SCAN+rVV10 single point with band energies, 2 runs (12 atoms, bands at 1 k-point): 12 s (3×3×3 k-mesh) and 21 s (63 k-points) on 4 vCPUs (Intel Xeon).", "HSE06 single point with band energies (12 atoms, 63 k-points, bands at 4 k-points): 42 s on 16 vCPUs (AMD EPYC).", "HSE06 single point, 3 runs (cell with vacuum): from 37 s (24 atoms, 4 k-points) to 81 s (48 atoms, 2 k-points) on 16 vCPUs (AMD EPYC), summing to 2.6 min.", "Together these used 18 vCPU-hours.", "These runs were for 10 cuts of its faces together."]}}